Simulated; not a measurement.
{"formula": "SrBiSbO6", "space_group": "P-31c", "property": "large polarons", "method": {"name": "r²SCAN, by Fröhlich's model and Feynman's solution of it, from the band masses, the Born charges and the vibrations at Γ", "program": "dft", "known_error": "In our tests on six simple semiconductors and halides, the electrons' coupling lay within 20% of the value that follows from measurements in five (listed by Devreese, arXiv:cond-mat/0004497) and was half of it in CuCl (whose measured phonon we took from memory), and holes, edges of d or f bands and compounds of Pb, Bi or Po weren't tested."}, "notes": ["Spin–orbit coupling is left out. Where an edge is made of the levels of Bi or Sb, other than s levels, it can change that carrier's mass severalfold, and the other values change with the mass.", "Masses are in electron masses, at the polar phonons' energy from each band edge, and α is the Fröhlich coupling. The model leaves out short-range forces, which can trap a carrier whatever its α.", "Here k is in the reciprocal vectors of the cell that is given.", "The remaining notes are on the crystal's structure and ground state.", "The gap in r²SCAN is typically 20 to 30% too narrow, by our tests."], "structure": {"cell": {"a": 5.435, "c": 10.744}, "sites": [["Sr", "2b", 0, 0, 0], ["Bi", "2c", "1/3", "2/3", 0.25], ["Sb", "2d", "2/3", "1/3", 0.25], ["O", "12i", 0.0151, 0.3814, 0.6445]], "relaxed_in": "r²SCAN", "starting_structure": "a calculated one from the Alexandria database"}, "values": {"electron_frohlich_coupling": 2.02, "electron_polaron_binding_meV": 109, "electron_polaron_mass_m_e": 0.72, "hole_frohlich_coupling": 5.93, "hole_polaron_binding_meV": null, "hole_polaron_mass_m_e": null, "mean_longitudinal_polar_phonon_meV": 53}, "ground_state": {"method": "r²SCAN", "program": "dft", "energy_above_hull_meV_per_atom": 14, "magnetic_order": "none"}, "notes_on_the_results": {"notes": ["ε∞ is 3.67 and ε₀ is 9.82, and 1/ε∞ − 1/ε₀, as a mean over directions, is 0.171. The longitudinal polar modes that screen most lie between 19 and 80 meV. One mean stands for them only roughly.", "Electrons, at Γ: the conductivity mass is 0.49, and α uses ⟨√m⟩² = 0.49. Summed over the polar modes, α is 2.02, and with a mean phonon of 53 meV the length √(ħ/2mω) is 12.1 Å. The polaron is bound by 109 meV, and its mass is 0.72.", "Holes, at a point near k = (0.34, 0.32, 0.48): the conductivity mass is 4.2, and α uses ⟨√m⟩² = 4.5. Summed over the polar modes, α is 5.93, and with a mean phonon of 54 meV the length √(ħ/2mω) is 4.0 Å. The polaron is bound by 358 meV, and its mass is 44. With the band's anisotropy, the coupling is taken to add to the polaron's mass as α = 6.60 would in a round band. The polaron's binding and mass count as no value, since so strongly coupled a carrier may well trap itself and hop, which a large polaron's model doesn't describe."]}, "run_times": {"this_property": ["r²SCAN DFPT Γ-point phonons, permittivity and Born charges with their ground state (18 atoms, 75 k-points, further k-points of its own for the field's response): 39 s on 16 vCPUs (AMD EPYC).", "r²SCAN single point with band energies, 2 runs (18 atoms, 48 k-points): 8 s (bands at 56 k-points) and 22 s (bands at 197 k-points) on 16 vCPUs (AMD EPYC).", "Together these used 18 vCPU-minutes."]}}